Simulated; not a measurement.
{"formula": "Sb2Te3", "space_group": "R-3m", "property": "a dopant's or impurity's charge states, levels and formation energy", "of": {"defect": "Nb on Sb's site"}, "series": ["Guests on Sb's site in Sb2Te3 (R-3m)", "Nb on Sb's site in different crystals"], "results": {"r²SCAN+rVV10": {"method": {"name": "r²SCAN+rVV10 supercell at one k-point, searched from several starting structures in PBEsol, corrected for its size, and set against HSE06's band edges, with the energies of the states that are stable or nearly so from a larger supercell of 95 atoms at four k-points", "program": "VASP 6.6.1 for the supercells and the alignment of the band edges, and our DFT code for the host's permittivities, gap in HSE06 and competing phases, with our own scripts for the search, the relaxations and the size correction", "known_error": "As it's run here, against 33 measured levels of 4d and 5d metals on a site (21 in Si or Ge), this method was 0.18 eV off on average, or 14% of the gap (35% at worst), and mostly too high, where guessing mid-gap is 26% off. Any that it didn't find in the gap (5) count as at its edge. That passed our mark. For impurities of all sorts it missed our pass mark in Ge, since it lacked over a fifth of the levels and it often mistook the change from one guest to another: 29 levels were 24% of the gap off on average, and mostly too high. The tests of the method as it's run here weren't blind: the calculation, and our rules for which values count, were refined after results on those cases had been seen, though nothing was fitted to them. Formation energies were checked only for 8 interstitial 3d metals in Si, and were 0.43 eV (16%) from measured ones on average, and mostly too low.", "formation_energies": "They are VASP's, all lowered by 0.01 eV, which is our DFT code's difference from it on single points at a charge of 0, each with its own elements. That is because VASP's PAW files here are lighter."}, "values": {"host_band_gap_in_HSE06_eV": 0.43, "stable_charges": [2, 1, 0], "further_charges_may_be_stable": true, "transition_levels": [{"charges": "+2/+1", "above_valence_band_eV": 0.11, "below_conduction_band_eV": 0.32}, {"charges": "+1/0", "above_valence_band_eV": 0.17, "below_conduction_band_eV": 0.27}], "formation_energy_with_fermi_level_at_valence_band_top_eV": {"+2": 0.73, "+1": 0.84, "0": 1.01}, "formation_energy_with_fermi_level_in_mid_gap_eV": 1.01, "growth_for_these_energies": {"favours_the_defect": "most", "chemical_potentials_from_elements_at_0_K_eV": {"Nb": -1.31, "Sb": -0.07}, "in_equilibrium_with": ["solid Nb₃SbTe₆ (structure by analogy)"]}, "unpaired_electrons": {"+2": 0, "+1": 1, "0": 2}, "capture_of_a_carrier": {"check_of_the_relaxation_energy": {"method": "r²SCAN+rVV10 in VASP, on its own structures, corrected for each cell's size", "in_the_first_supercell_at_one_k_point_eV": 0.07, "in_95_atoms_with_four_k_points_eV": 0.06}, "charge_before": 1, "captures": "electron", "zero_phonon_line_eV": 0.27, "relaxation_energy_eV": 0.07, "mean_phonon_energy_meV": null, "huang_rhys_factor": null, "classical_barrier_to_nonradiative_capture_eV": null, "emission_peak_if_radiative_eV": 0.2, "emission_width_at_300_K_eV": 0.14}}, "bader_charges": {"method": "Bader's partition of r²SCAN+rVV10's density in our DFT code, on VASP's structures and spins, in units of e. They are usually much smaller than formal charges.", "by_the_cell's_charge": {"+2": {"guest": 1.39, "atom_that_it_replaces": 0.59, "nearest_neighbours": [{"element": "Te", "count": 6, "mean_charge": -0.48, "in_the_perfect_crystal": -0.42}]}, "+1": {"guest": 1.3, "atom_that_it_replaces": 0.59, "nearest_neighbours": [{"element": "Te", "count": 6, "mean_charge": -0.51, "in_the_perfect_crystal": -0.42}]}, "0": {"guest": 1.19, "atom_that_it_replaces": 0.59, "nearest_neighbours": [{"element": "Te", "count": 6, "mean_charge": -0.53, "in_the_perfect_crystal": -0.42}]}}}, "second_code": {"method": "Our DFT code repeated the stable states in r²SCAN+rVV10 as single points on VASP's structures and spins, with its own PAW files and its own energies of the elements. It then searched each for a lower electronic state, with the spin free and the atoms held. The structures, the band edges, any change in a larger supercell and any hydrogen-like estimate are taken from the first calculation, so those aren't checked.", "levels_above_valence_band": {"(+2/+1)": {"VASP_eV": 0.11, "dft_eV": 0.11, "difference_as_percent_of_the_gap": -0.2}, "(+1/0)": {"VASP_eV": 0.17, "dft_eV": 0.17, "difference_as_percent_of_the_gap": 1.2}}, "formation_energy_from_the_elements_in_mid_gap": {"VASP_eV": -0.22, "dft_eV": -0.23, "difference_as_percent": -4.9}, "search_by_charge": {"+2": "It found no state more than 0.05 eV lower.", "+1": "It found no state more than 0.05 eV lower.", "0": "It found no state more than 0.05 eV lower."}}}, "HSE06": {"method": {"name": "HSE06 supercell at one k-point, with the atoms relaxed from where r²SCAN+rVV10 left them after a search in PBEsol, and corrected for its size, with r²SCAN+rVV10's changes of energy in a larger supercell of 95 atoms at four k-points", "program": "Our DFT code, after the semilocal runs in VASP 6.6.1, with our own scripts for the search, the relaxations and the size correction", "known_error": "As it's run here, against 33 measured levels of 4d and 5d metals on a site (21 in Si or Ge), this method was 0.12 eV off on average, or 10% of the gap (32% at worst), and mostly too high, where guessing mid-gap is 26% off. Any that it didn't find in the gap (6) count as at its edge. That passed our mark. For impurities of all sorts it missed our pass mark in Ge, since it lacked over a fifth of the levels and it often mistook the change from one guest to another: 30 levels were 24% of the gap off on average, and mostly too high. The tests of the method as it's run here weren't blind: the calculation, and our rules for which values count, were refined after results on those cases had been seen, though nothing was fitted to them."}, "values": {"host_band_gap_eV": 0.47, "stable_charges": [2, 1, 0], "transition_levels": [{"charges": "+2/+1", "above_valence_band_eV": 0.04, "below_conduction_band_eV": 0.43}, {"charges": "+1/0", "above_valence_band_eV": 0.11, "below_conduction_band_eV": 0.37}]}}, "DD-RSH-CAM": {"method": {"name": "DD-RSH-CAM supercell at one k-point, with the atoms relaxed from where r²SCAN+rVV10 left them after a search in PBEsol, and corrected for its size, with r²SCAN+rVV10's changes of energy in a larger supercell of 95 atoms at four k-points", "program": "Our DFT code, after the semilocal runs in VASP 6.6.1, with our own scripts for the search, the relaxations and the size correction", "known_error": "As it's run here, against 31 measured levels of 4d and 5d metals on a site (21 in Si or Ge), this method was 0.17 eV off on average, or 13% of the gap (32% at worst), and mostly too high, where guessing mid-gap is 25% off. Any that it didn't find in the gap (6) count as at its edge. That passed our mark. It gave no value for 2 more. For impurities of all sorts it missed our pass mark in Ge, since it lacked over a fifth of the levels and it often mistook the change from one guest to another: 30 levels were 23% of the gap off on average, and mostly too high. The tests of the method as it's run here weren't blind: the calculation, and our rules for which values count, were refined after results on those cases had been seen, though nothing was fitted to them."}, "values": {"host_band_gap_eV": 0.28, "stable_charges": [1, 0], "transition_levels": [{"charges": "+1/0", "above_valence_band_eV": 0.0, "below_conduction_band_eV": 0.28}]}}}, "formation_energy_from_the_elements_in_mid_gap": {"about": "The guest comes from its element at 0 K, and any atom that it replaces returns to its own, so no compound limits their chemical potentials. The Fermi level is in the middle of HSE06's gap, and each method has its own lowest charge there. The elements have r²SCAN's structures and magnetic orders in each method, but for weak moments and moves worth under 0.05 eV, and any change that r²SCAN found in a larger supercell is added in each. Unless it's noted otherwise, the r²SCAN and rev-vdW-DF2 values are VASP's, shifted by our DFT code's difference from it on single points in r²SCAN. The HSE06 value comes from the same code and supercells as its levels, with no dispersion forces. The rev-vdW-DF2 value comes from single points in VASP on r²SCAN's structures and spins, at each charge within 0.5 eV of the lowest in r²SCAN. HSE06's and rev-vdW-DF2's formation energies haven't been checked against measurements. The charge in mid-gap is 0 in r²SCAN+rVV10, 0 in HSE06, +2 in rev-vdW-DF2. HSE06's value rests on elemental Nb, and a hybrid is poorly suited to a metal with partly filled d bands.", "r²SCAN+rVV10": {"program": "VASP, shifted towards our DFT code", "charge": 0, "energy_eV": -0.23}, "HSE06": {"program": "our DFT code", "charge": 0, "energy_eV": -0.47, "by_charge_with_fermi_level_at_valence_band_top_eV": {"+2": -0.62, "+1": -0.58, "0": -0.47}}, "rev-vdW-DF2": {"program": "VASP, shifted towards our DFT code", "charge": 2, "energy_eV": 0.25}, "agreement": {"on_the_sign": "they disagree", "spread_eV": 0.72, "spread_as_percent_of_the_mean_size": 227}}, "explaining_quantities": {"about": "These are for the first supercell, and the charges that came out stable, except those whose energy is only an estimate. Each functional relaxes from the last one's structure, and stops once it's predicted to gain under 8 meV more (16 in r²SCAN, after its first step), so distances may be a few hundredths of an Å off its own minimum, or still the last one's. One k-point can split bonds that should be equal, by as much as 6% for a soft centre in a narrow gap, and so a splitting of that size doesn't show a real distortion. A guest's move off its site may be false too. Orbitals are Kohn–Sham ones at the supercell's one k-point, which misses the band edges, and count from that functional's own valence-band top with no correction for the cell's charge, so they aren't transition levels. The nearest atoms needn't all be bonded.", "host_band_edges_on_r²SCAN+rVV10's_structure_with_the_mean_potentials_aligned": {"r²SCAN+rVV10": {"valence_band_top_eV": 0.0, "conduction_band_bottom_eV": 0.26}, "HSE06": {"valence_band_top_eV": -0.16, "conduction_band_bottom_eV": 0.27}}, "host_static_permittivity_in_r²SCAN_principal_values": [32.1, 232.4, 232.4], "r²SCAN+rVV10": {"moments_and_shares": "within VASP's atomic spheres", "nearest_atoms_of_the_replaced_atom_Å": {"Te": [2.98, 3.01, 3.02, 3.16, 3.17, 3.17]}, "by_charge": {"+2": {"nearest_atoms_Å": {"Te": [2.83, 2.83, 2.83, 2.86, 2.88, 2.88]}, "guest_off_its_site_Å": 0.18, "largest_move_of_a_host_atom_Å": 0.3, "the_cell's_moment_μB": 0, "highest_filled_orbital": {"eV": -0.42, "percent_on_the_guest": 10}, "lowest_empty_orbital": {"eV": 0.15, "percent_on_the_guest": 60}}, "+1": {"nearest_atoms_Å": {"Te": [2.84, 2.84, 2.85, 2.9, 2.9, 2.94]}, "guest_off_its_site_Å": 0.16, "largest_move_of_a_host_atom_Å": 0.27, "the_cell's_moment_μB": 1, "moment_on_the_guest_μB": 0.93, "highest_filled_orbital": {"eV": -0.26, "percent_on_the_guest": 54}, "lowest_empty_orbital": {"eV": 0.19, "percent_on_the_guest": 50}}, "0": {"nearest_atoms_Å": {"Te": [2.85, 2.86, 2.87, 2.94, 2.96, 2.96]}, "guest_off_its_site_Å": 0.13, "largest_move_of_a_host_atom_Å": 0.25, "the_cell's_moment_μB": 2, "moment_on_the_guest_μB": 1.4, "highest_filled_orbital": {"eV": -0.04, "percent_on_the_guest": 51}, "lowest_empty_orbital": {"eV": 0.27, "percent_on_the_guest": 41}}}}, "HSE06": {"moments_and_shares": "Hirshfeld's and Voronoi's, in our DFT code", "nearest_atoms_of_the_replaced_atom_Å": {"Te": [2.97, 3.0, 3.0, 3.15, 3.16, 3.16]}, "by_charge": {"+2": {"nearest_atoms_Å": {"Te": [2.79, 2.8, 2.81, 2.81, 2.82, 2.83]}, "guest_off_its_site_Å": 0.22, "largest_move_of_a_host_atom_Å": 0.33, "the_cell's_moment_μB": 0, "highest_filled_orbital": {"eV": -0.4, "percent_on_the_guest": 5}, "lowest_empty_orbital": {"eV": 0.48, "percent_on_the_guest": 38}}, "+1": {"nearest_atoms_Å": {"Te": [2.82, 2.83, 2.83, 2.85, 2.85, 2.88]}, "guest_off_its_site_Å": 0.2, "largest_move_of_a_host_atom_Å": 0.29, "the_cell's_moment_μB": 1, "moment_on_the_guest_μB": 1.03, "highest_filled_orbital": {"eV": -0.34, "percent_on_the_guest": 26}, "lowest_empty_orbital": {"eV": 0.48, "percent_on_the_guest": 30}}, "0": {"nearest_atoms_Å": {"Te": [2.84, 2.85, 2.87, 2.9, 2.9, 2.91]}, "guest_off_its_site_Å": 0.19, "largest_move_of_a_host_atom_Å": 0.28, "the_cell's_moment_μB": 2, "moment_on_the_guest_μB": 1.62, "highest_filled_orbital": {"eV": -0.11, "percent_on_the_guest": 28}, "lowest_empty_orbital": {"eV": 0.6, "percent_on_the_guest": 19}}}}, "DD-RSH-CAM": {"moments_and_shares": "Hirshfeld's and Voronoi's, in our DFT code", "nearest_atoms_of_the_replaced_atom_Å": {"Te": [2.97, 3.0, 3.01, 3.16, 3.17, 3.17]}, "by_charge": {"+1": {"nearest_atoms_Å": {"Te": [2.82, 2.83, 2.83, 2.86, 2.86, 2.89]}, "guest_off_its_site_Å": 0.2, "largest_move_of_a_host_atom_Å": 0.3, "the_cell's_moment_μB": 1, "moment_on_the_guest_μB": 1.07, "highest_filled_orbital": {"eV": -0.38, "percent_on_the_guest": 26}, "lowest_empty_orbital": {"eV": 0.3, "percent_on_the_guest": 28}}, "0": {"nearest_atoms_Å": {"Te": [2.84, 2.85, 2.86, 2.9, 2.91, 2.92]}, "guest_off_its_site_Å": 0.18, "largest_move_of_a_host_atom_Å": 0.29, "the_cell's_moment_μB": 2, "moment_on_the_guest_μB": 1.63, "highest_filled_orbital": {"eV": -0.15, "percent_on_the_guest": 29}, "lowest_empty_orbital": {"eV": 0.4, "percent_on_the_guest": 21}}}}}, "structure": {"host": {"relaxed_in": "r²SCAN+rVV10", "relaxed_by": "our DFT code", "cell": {"a": 4.286, "c": 30.922}, "sites": [["Sb", "6c", 0, 0, 0.3973], ["Te", "3a", 0, 0, 0], ["Te", "6c", 0, 0, 0.2145]], "starting_structure": "a measured one from the Crystallography Open Database"}, "defect_in_r²SCAN+rVV10": {"supercell_vectors_Å": [[10.716, -3.712, 0.0], [-4.286, 2.475, -10.307], [0.0, 14.849, 0.0]], "the_16_nearest_atoms_from_the_guest_by_charge_Å": {"+2": [["Te", -1.99, -1.15, 1.65], ["Te", -0.05, 2.27, 1.69], ["Te", 1.95, -1.16, 1.69], ["Te", 2.01, 1.17, -1.66], ["Te", -2.01, 1.16, -1.7], ["Te", 0.03, -2.32, -1.7], ["Sb", 4.27, 0.01, 0.21], ["Sb", 2.15, 3.72, 0.21], ["Sb", -4.3, 0.04, 0.12], ["Sb", -2.09, -3.76, 0.13], ["Sb", -2.19, 3.74, 0.19], ["Sb", 2.15, -3.77, 0.16], ["Sb", -2.14, -1.24, -3.85], ["Sb", 0.0, 2.49, -3.84], ["Sb", 2.14, -1.23, -3.89], ["Te", 0.0, 4.93, -1.78]], "+1": [["Te", -0.04, 2.29, 1.69], ["Te", 1.97, -1.17, 1.69], ["Te", -2.0, -1.16, 1.67], ["Te", 2.02, 1.18, -1.7], ["Te", -2.03, 1.17, -1.72], ["Te", 0.02, -2.36, -1.75], ["Sb", 4.26, 0.01, 0.17], ["Sb", 2.15, 3.71, 0.21], ["Sb", -2.1, -3.73, 0.14], ["Sb", -4.29, 0.02, 0.1], ["Sb", -2.18, 3.73, 0.19], ["Sb", 2.14, -3.76, 0.13], ["Sb", 0.01, 2.49, -3.85], ["Sb", -2.13, -1.26, -3.86], ["Sb", 2.15, -1.24, -3.87], ["Te", 0.01, 4.93, -1.79]], "0": [["Te", -0.02, 2.32, 1.66], ["Te", 2.01, -1.17, 1.67], ["Te", -2.03, -1.17, 1.65], ["Te", -2.04, 1.18, -1.76], ["Te", 0.02, -2.36, -1.79], ["Te", 2.06, 1.19, -1.76], ["Sb", -4.27, 0.02, 0.1], ["Sb", 4.27, 0.0, 0.16], ["Sb", -2.11, -3.73, 0.14], ["Sb", 2.16, 3.71, 0.18], ["Sb", -2.18, 3.72, 0.16], ["Sb", 2.17, -3.74, 0.12], ["Sb", 2.16, -1.23, -3.85], ["Sb", 0.01, 2.5, -3.84], ["Sb", -2.12, -1.22, -3.88], ["Te", -4.27, -2.45, -1.86]]}}}, "notes": {"on all the methods": ["Charges from +2 to −2 were calculated, in a supercell of 50 atoms whose images lie 11.3 Å apart. There, at one mean-value k-point, away from Γ, VASP relaxed 37 defect structures with PBEsol, and then, with r²SCAN+rVV10, the best at each charge that the defect held. A relaxation stops, often at its first step in the second functional, once it is predicted to gain under 4 meV more in the first or 8 meV in the second (16 after its first step), and that gain is counted. One that runs out of steps may have up to 50 meV left. The size correction (after Kumagai and Oba) uses a static permittivity of 32 to over 200 by axis. Across a direct gap of only 0.29 eV that permittivity may be too large, and so the correction too small. It may also be unconverged. Of the structures in PBEsol, 12 began from random distortions, at charges of +2, +1 and 0. Where PBEsol left other forms near the best there, the lowest few were relaxed in r²SCAN+rVV10 too. That stage found no clearly lower state that is counted.", "Only the nearest neighbours are listed, so longer bonds may be left out.", "Every value leaves out spin–orbit coupling, which in r²SCAN+rVV10 narrows the host's gap by 0.16 eV (59%).", "The host was relaxed with its symmetry kept. On a coarser k-mesh that both codes took, VASP's gap with the supercell's PAW files differs from our DFT code's in HSE06 by −0.080 eV (−18.4%), and in DD-RSH-CAM by −0.078 eV (−27.9%). The conduction-band bottom is set by our DFT code's gap, so depths below it from VASP's cells would change by as much against VASP's own.", "DD-RSH-CAM's share of exact exchange comes from the electronic permittivity in r²SCAN, and wasn't made self-consistent. Fitted to the screening in the random-phase approximation on r²SCAN's bands, its inverse range is 1.18 Å⁻¹.", "Spin–orbit coupling closes the host's gap in r²SCAN, or nearly does, and may invert its bands, so that gap's change may understate how far the edges move.", "The search can still miss a lower structure. In 91 settled defects of a random sample, twelve further random starting structures at each charge that they held lowered the least energy at some Fermi level by over 0.1 eV in 11, in r²SCAN's first supercell. The median of those falls was 0.4 eV (17% of the gap), and the largest 1.9 eV. Counting unstable charges too, 27 of 424 states fell by over 0.1 eV. This record's values include no such further random structures.", "To scale any error here, 0.1 eV is 23% of this crystal's gap in HSE06. The tests and other runs of ours that the methods' notes cite mostly used earlier builds of the programs."], "on r²SCAN+rVV10": ["Aligned by the mean electrostatic potential, HSE06's valence-band top lies 0.16 eV below r²SCAN+rVV10's, and its conduction-band bottom 0.02 eV above r²SCAN+rVV10's, whose gap is 0.26 eV with the supercell's settings. Unless it is said below, a deep level stays put while those edges move, so its depth changes by that edge's shift.", "With r²SCAN+rVV10, VASP also relaxed the states that are stable or nearly so in a larger supercell, of 95 atoms whose images lie 14.9 Å apart, and corrected them likewise. That changed their energies by +0.12 eV at +2, +0.17 eV at +1 and +0.11 eV at 0. In that cell they and the perfect crystal were last relaxed with four k-points in place of one, which by itself changed their energies by up to 0.26 eV. The results include those changes, while the structures and the relaxation that follows a capture are the first cell's. Any other charge takes the change of the nearest one that was repeated. Counting from the valence-band top, the first cell alone gave (+2/+1) at 0.06 eV; (+1/0) at 0.23 eV. A still larger cell might move the formation energy by up to as much again, either way.", "No negative state was found to be stable in the gap (though the crossing (0/−2) lies only 0.30 eV inside the conduction band).", "At a charge of +2, it has 6 Te at 2.83 to 2.88 Å, where Sb had 6 Te at 3.00 to 3.17 Å. At a charge of +1, with one unpaired electron and 69% of the atoms' spin on one Nb, it has 6 Te at 2.84 to 2.94 Å, where Sb had 6 Te at 3.00 to 3.17 Å. At a charge of 0, with two unpaired electrons and 73% of the atoms' spin on one Nb, it has 6 Te at 2.85 to 2.96 Å, where Sb had 6 Te at 3.00 to 3.17 Å.", "At a charge of +1 the defect can capture an electron from the conduction-band bottom, which frees 0.27 eV. The atoms then move, by 1.6 amu^½ Å in mass-weighted distance, and give 0.07 eV to phonons, so the emission peaks at 0.20 eV. Of that relaxation, 0.03 eV is the correction for the cell's size, mostly for the ions' polarisation beyond it. The motion and its forces are only those within the cell. They relax too little within the cell for the phonons' energy to be told from noise, but by a classical estimate the band is 0.14 eV wide at half its height at 300 K. As it came, that energy is 14 meV, for a Huang–Rhys factor of 4.6, which is only for information. The two states' parabolas cross 0.15 eV up, which is the classical barrier to capture without light. Any error in HSE06's gap passes into these energies. This isn't the light of a transition within Nb's own d or f shells, which wasn't calculated. With so little relaxation the barrier can't be told from noise either. In our tests of an earlier version of this method in GaN, emission peaks were 0.15 to 0.9 eV too low, or 4 to 26% of its gap.", "Where Nb has a partly filled d or f shell, its levels are less sure, since r²SCAN misplaces such a shell. At a charge of −2 a state with two unpaired electrons lay lowest in PBEsol, but had some of its charge in a band. So the one that was kept, with no unpaired electrons, may be an excited state, and that charge more stable than it seems. That near the valence-band top, and at so high a charge, (+2/+1) may not lie in the gap at all, given the error of the correction for the cell's size.", "At a charge of −2, where it isn't stable, the last carriers may be the band's own, which only so small a cell holds near the defect. The level (+2/+1) lies inside r²SCAN's own valence band, and would leave the gap if it moved with that edge to HSE06's. The charge +1 is stable by only 0.03 eV, which is within this method's error, so it may not be stable at all.", "The chemical potentials rest on energies at 0 K in r²SCAN+rVV10, by our DFT code, of the elements, the host and any competing phases, each relaxed within its symmetry and searched for lower magnetic states in small cells. Those phases were picked from lists of known and predicted crystals by earlier calculations and learned potentials' estimates, so one may have been missed. Unmeasured cells that seem to be only the host with a little of the guest weren't counted.", "The formation energy depends only on the difference between the two chemical potentials, and other pairs may give the same.", "The potentials depend on a compound of which our lists have no measured structure. If it isn't really so stable, the defect would usually cost less."], "on HSE06": ["Our DFT code then relaxed the perfect cell and five of the defect's structures in HSE06, on the same lattice but without dispersion forces. The perfect cell's atoms moved by up to 0.03 Å, which gained 0.04 eV, and the defect's structures were given the same moves beforehand. The valence-band top and the gap of 0.47 eV are HSE06's by our DFT code for the crystal's own cell, whose atoms were relaxed likewise, but on a k-mesh and with its symmetry kept. That widened the gap by 0.04 eV.", "At each structure's end our DFT code searched for a lower electronic state, with the net spin free. The atoms were held in that search, so it can miss a state that is lower only once they have moved. At a charge of −2 it found a state 0.44 eV lower, with a net moment of 2.0 μB, which isn't counted, since a carrier is in a band or a wide orbital there, which gains too much by exchange with itself in so small a cell.", "With r²SCAN+rVV10, VASP also relaxed the states that are stable or nearly so in a larger supercell, of 95 atoms whose images lie 14.9 Å apart, and corrected them likewise. That changed their energies by +0.12 eV at +2, +0.17 eV at +1 and +0.11 eV at 0. In that cell they and the perfect crystal were last relaxed with four k-points in place of one, which by itself changed their energies by up to 0.26 eV. HSE06 wasn't run in that cell, and its energies at those charges are given the same changes. Any other charge takes the change of the nearest one that was repeated.", "As the Fermi level rises through the gap, the defect's charge goes from +2 to +1, then 0. (+2/+1) lies 0.04 eV above the valence-band top and 0.43 eV below the conduction-band bottom. (+1/0) lies 0.11 eV above the valence-band top and 0.37 eV below the conduction-band bottom. No negative state was found to be stable in the gap (though the crossing (0/−2) lies only 0.33 eV inside the conduction band).", "Counting from the valence-band top, the study from r²SCAN+rVV10's energies, in HSE06's gap of 0.43 eV on r²SCAN's structure, has (+2/+1) at 0.11 eV; (+1/0) at 0.17 eV.", "At a charge of +2, it has 6 Te at 2.79 to 2.83 Å, where Sb had 6 Te at 2.99 to 3.16 Å. At a charge of +1, with one unpaired electron and 75% of the atoms' spin on one Nb, it has 6 Te at 2.82 to 2.88 Å, where Sb had 6 Te at 2.99 to 3.16 Å. At a charge of 0, with two unpaired electrons and 77% of the atoms' spin on one Nb, it has 6 Te at 2.84 to 2.91 Å, where Sb had 6 Te at 2.99 to 3.16 Å.", "The defect's own relaxation in HSE06 gained 0.04 eV at +2, 0.03 eV at +1, 0.03 eV at 0 and 0.04 eV at −2.", "Where Nb has a partly filled d or f shell, its levels are less sure, since its starting structures and spins come from semilocal functionals, and a hybrid too can misplace such a shell. That near the valence-band top, and at so high a charge, (+2/+1) may not lie in the gap at all, given the error of the correction for the cell's size.", "The charge +1 is stable by only 0.04 eV, which is within this method's error, so it may not be stable at all."], "on DD-RSH-CAM": ["Our DFT code then relaxed the perfect cell and five of the defect's structures in DD-RSH-CAM, on the same lattice but without dispersion forces. The perfect cell's atoms moved by up to 0.01 Å, which gained 0.00 eV, and the defect's structures were given the same moves beforehand. The valence-band top and the gap of 0.28 eV are DD-RSH-CAM's by our DFT code for the crystal's own cell, whose atoms were relaxed likewise, but on a k-mesh and with its symmetry kept. That hardly changed the gap. DD-RSH-CAM's share of exact exchange falls from 100% at short range to 3% at long range, which is the inverse of the crystal's electronic permittivity, and is half way between at 0.4 Å.", "At each structure's end our DFT code searched for a lower electronic state, with the net spin free. The atoms were held in that search, so it can miss a state that is lower only once they have moved. At a charge of −2 it found a state 0.40 eV lower, with a net moment of 2.0 μB, which isn't counted, since a carrier is in a band or a wide orbital there, which gains too much by exchange with itself in so small a cell.", "With r²SCAN+rVV10, VASP also relaxed the states that are stable or nearly so in a larger supercell, of 95 atoms whose images lie 14.9 Å apart, and corrected them likewise. That changed their energies by +0.12 eV at +2, +0.17 eV at +1 and +0.11 eV at 0. In that cell they and the perfect crystal were last relaxed with four k-points in place of one, which by itself changed their energies by up to 0.26 eV. DD-RSH-CAM wasn't run in that cell, and its energies at those charges are given the same changes. Any other charge takes the change of the nearest one that was repeated.", "As the Fermi level rises through the gap, the defect's charge goes from +1 to 0. (+1/0) lies 0.00 eV above the valence-band top and 0.28 eV below the conduction-band bottom. No negative state was found to be stable in the gap (though the crossing (0/−2) lies only 0.36 eV inside the conduction band).", "Counting from the valence-band top, the study from r²SCAN+rVV10's energies, in HSE06's gap of 0.4 eV, has (+2/+1) at 0.11 eV; (+1/0) at 0.17 eV. That puts (+2/+1) 0.32 eV and (+1/0) 0.27 eV below HSE06's conduction-band bottom.", "At a charge of +1, with one unpaired electron and 75% of the atoms' spin on one Nb, it has 6 Te at 2.82 to 2.89 Å, where Sb had 6 Te at 2.99 to 3.17 Å. At a charge of 0, with two unpaired electrons and 77% of the atoms' spin on one Nb, it has 6 Te at 2.84 to 2.92 Å, where Sb had 6 Te at 2.99 to 3.17 Å.", "The defect's own relaxation in DD-RSH-CAM gained 0.03 eV at +2, 0.02 eV at +1, 0.02 eV at 0 and 0.03 eV at −2.", "Where Nb has a partly filled d or f shell, its levels are less sure, since its starting structures and spins come from semilocal functionals, and a hybrid too can misplace such a shell.", "The level (+1/0) lies so near the valence-band top that the charge +1 may not be stable."]}, "run_times": ["HSE06 single point, with a search for lower states, in our DFT code (50 atoms): 193 s on 8 vCPUs (AMD EPYC).", "HSE06 relaxation, with a search for lower states, in our DFT code, 6 runs (50 atoms): 161 to 1,153 s each on 8 vCPUs (AMD EPYC).", "HSE06 band edges of the host in our DFT code (5 atoms): 8 s on 16 vCPUs (AMD EPYC).", "HSE06 relaxation of the host's own cell in our DFT code (5 atoms): 22 s on 8 vCPUs (Intel Xeon).", "HSE06 band edges of the host in our DFT code (5 atoms): 18 s on 8 vCPUs (Intel Xeon).", "DD-RSH-CAM single point, with a search for lower states, in our DFT code (50 atoms): 222 s on 8 vCPUs (AMD EPYC).", "DD-RSH-CAM relaxation, with a search for lower states, in our DFT code, 6 runs (50 atoms): 157 to 1,233 s each on 8 vCPUs (AMD EPYC, Intel Xeon).", "DD-RSH-CAM band edges of the host in our DFT code (5 atoms): 7 s on 16 vCPUs (AMD EPYC).", "DD-RSH-CAM relaxation of the host's own cell in our DFT code (5 atoms): 43 s on 8 vCPUs (Intel Xeon).", "DD-RSH-CAM band edges of the host in our DFT code (5 atoms): 16 s on 8 vCPUs (AMD EPYC).", "HSE06 single point of a reference in our DFT code, 2 runs (1 to 2 atoms): 18 to 20 s each on 8 vCPUs (AMD EPYC).", "r²SCAN+rVV10 single point, with a search for lower states, in our DFT code, 4 runs (50 atoms): 65 to 116 s each on 8 vCPUs (AMD EPYC, Intel Xeon).", "r²SCAN+rVV10 single point of a reference in our DFT code, 2 runs (1 to 2 atoms): 6 to 10 s each on 8 vCPUs (Intel Xeon)."]}